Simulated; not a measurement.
{"material": "amorphous SiO₂/largely crystalline HfO₂ with an oxide layer of Mo, at 3.6×10¹⁴ cations/cm²", "family": "thinner and thicker dipole layers between amorphous silica and largely crystalline hafnia", "design": {"dopant": "Mo", "codopant": null, "share": 50, "cations": 4}, "added_cations_1e14_per_cm2": {"Mo": 3.63}, "method": "Learned potentials made this structure. NEP89 quenched the two films, and PET-MAD relaxed them, and then, with every mass set to 25 u, melted the middle of the stack at 5000 K, held it at 3200 K for 4.5 ps, cooled it to 1400 K in 9 ps and then to 100 K, and relaxed it. r²SCAN at 500 eV (PAW, Γ point, dipole correction) then relaxed it for up to 12 steps, towards 0.12 eV/Å. Atoms tagged 0 stayed where the potentials put them, and those tagged 2 moved as one body. The undoped stacks' and crystalline oxides' values were calculated beforehand in the DFT code, with the same PAW files. A threshold shift is the vacuum step of a blank, which is the same stack with a layer of HfO₂, less this stack's. The blank's layer has as many cations as this one. What HSE06 adds to the blank is taken from a blank with eight. No cell was tested for whether bonds still join the silica to the hafnia.", "check_against_measurements": "At this dose the method failed its check. With La, Al and Y, mean shifts from the blank were 0.165 V off, where predicting no shift gives 0.166, though the three came out in the measured order. From the stack with no layer, which wasn't the check's zero, they were 0.05 V off. The measured values were interpolated or scaled from other doses, and the other elements and quantities are unchecked at this one. No measured shift was compared for Mo.", "limits": "There is no silicon channel, gate metal or fixed charge, and the layer was put at the interface by hand. The potentials have no explicit long-range electrostatics. PET-MAD's energies favour large dipoles more than r²SCAN's do, so it probably exaggerates differences between layers. The slab's free faces can set its gap. The melt's height is fixed by an assumed volume for each oxide, which the added thickness mostly repeats.", "note": "This is one small glass. Its step scatters from glass to glass by 0.6 to 1.2 V, depending on the layer, so only the mean of many is a prediction. A state's shares are as the DFT code divides it among the atoms, and another division would give other shares.", "zero_of_the_shifts": "The blank only adds HfO₂ to HfO₂, which should shift nothing, yet its vacuum step lies 0.21 ± 0.05 V from that of the stack with no layer, for an unknown cause. So the zero of these shifts is unsure by about that much, and those from the blank were mostly more negative than the measured ones. This layer's mean shift is negative from the blank and positive from the stack with no layer, so the calculation doesn't show which way it moves a threshold.", "r2SCAN": {"vacuum_step_hafnia_less_silica_eV": -0.385, "slab_gap_eV": 1.611, "highest_filled_state_shares": {"O": 0.96, "Si": 0.0, "Hf": 0.04, "Mo": 0.0}, "lowest_empty_state_shares": {"O": 0.38, "Si": 0.01, "Hf": 0.03, "Mo": 0.58}, "threshold_shift_V": -0.844, "largest_force_left_eV_per_angstrom": 1.193, "dopants": {"Mo": {"effective_coordination_number": 4.69, "oxygen_bond_angstrom": 1.829, "share_of_its_oxygens_on_Si": 0.32, "share_of_its_oxygens_on_Hf": 0.53}}, "Si_O_Si_bridges": 44, "oxygens_on_one_Si": 8, "O_O_bonds": 0}, "structure_from_the_learned_potentials": {"cell_angstrom": [10.5, 10.5, 29.0], "elements": "O Si Si O O O Si O O O O Si O Si Si O Si Si O O O Si Si O O O O O O O O O Si O O O Si Si O O O Si O O O O Si O Si O Si O O O O Si O O Si Si O O Si Si O O Si O Si O O O Hf O O Hf O O Hf O O O Hf Hf Hf O O Hf O O Hf O O Hf O O O Hf O O O O O O Hf Hf O O O O O O O O O O O Hf Hf O O O O O O Hf Hf O O Hf O O Hf Hf Hf O O O O Hf O Hf Hf Hf O O O O O O O O O Mo Mo O Mo Mo O O", "tags": "1101111001111010111110111011011110010100000000110000011001111100100100001221221122211221221112221111111221112112122212211121221222112222211112211111111111111111", "positions_angstrom": [[1.34, 2.482, 9.905], [1.645, 7.956, 9.547], [0.545, 3.571, 9.021], [7.301, 5.857, 15.348], [0.033, 4.705, 10.147], [7.452, 1.41, 9.242], [4.149, 2.796, 12.94], [4.433, 6.752, 5.434], [5.133, 9.379, 5.93], [5.837, 0.754, 17.799], [4.85, 5.504, 9.657], [9.965, 6.127, 10.713], [8.926, 1.148, 13.716], [8.955, 9.348, 7.071], [5.019, 0.127, 12.287], [5.259, 4.156, 5.49], [2.382, 7.938, 14.137], [5.575, 8.246, 13.907], [1.594, 8.579, 12.867], [5.164, 3.735, 12.102], [7.617, 2.345, 11.891], [8.358, 6.497, 8.324], [2.145, 9.693, 11.843], [7.444, 4.673, 12.872], [2.694, 2.689, 12.213], [4.256, 7.725, 7.871], [8.649, 6.505, 9.884], [1.852, 8.645, 15.469], [6.817, 6.023, 8.248], [5.051, 1.476, 13.144], [7.972, 10.294, 15.817], [3.998, 7.836, 13.919], [6.24, 0.307, 9.471], [9.848, 2.943, 8.047], [9.446, 10.3, 8.285], [3.526, 10.129, 12.483], [4.066, 5.213, 5.868], [1.328, 2.119, 11.507], [5.896, 3.523, 7.9], [5.955, 1.586, 5.975], [10.474, 4.151, 5.757], [6.244, 3.152, 6.354], [1.408, 8.662, 8.108], [2.59, 8.597, 5.867], [10.284, 9.016, 6.145], [8.441, 7.936, 7.644], [6.77, 3.711, 11.763], [9.271, 0.562, 10.991], [6.064, 0.06, 6.588], [7.864, 3.404, 6.168], [1.165, 8.214, 6.574], [2.559, 4.74, 5.42], [1.379, 4.453, 7.924], [7.333, 9.602, 9.776], [1.275, 0.526, 11.718], [1.242, 4.994, 6.372], [0.971, 6.608, 6.403], [2.516, 6.604, 9.445], [9.058, 1.667, 12.205], [8.556, 0.222, 9.584], [5.26, 0.484, 10.728], [6.962, 4.183, 10.235], [9.262, 3.897, 6.832], [3.867, 6.323, 8.661], [2.407, 9.085, 10.388], [5.434, 0.229, 8.088], [4.122, 8.143, 6.273], [0.397, 7.423, 10.418], [6.134, 4.733, 8.962], [9.126, 5.378, 7.474], [7.634, 10.082, 6.431], [3.843, 5.244, 7.467], [1.943, 10.468, 16.301], [5.652, 7.647, 21.763], [5.651, 10.37, 21.57], [9.226, 1.91, 19.238], [9.152, 7.646, 21.762], [7.404, 5.16, 23.524], [7.068, 4.535, 16.948], [7.435, 6.491, 19.978], [9.154, 10.37, 21.57], [0.401, 2.72, 23.574], [9.152, 3.868, 23.151], [8.954, 5.129, 19.459], [5.122, 9.48, 17.17], [3.901, 5.161, 23.524], [9.15, 2.396, 21.762], [3.197, 6.179, 18.002], [3.901, 7.969, 23.576], [7.402, 2.719, 23.58], [0.129, 7.714, 18.433], [9.435, 1.127, 17.524], [9.636, 8.444, 16.926], [9.153, 9.117, 23.153], [0.402, 7.969, 23.576], [0.403, 10.411, 23.527], [1.42, 3.762, 15.379], [2.145, 2.247, 18.962], [6.106, 8.5, 15.411], [2.876, 4.047, 18.198], [6.849, 8.446, 17.942], [0.435, 9.077, 19.727], [2.131, 0.179, 18.319], [0.401, 5.161, 23.524], [2.153, 3.867, 23.151], [7.911, 7.77, 16.387], [3.844, 10.353, 15.924], [3.893, 1.804, 19.793], [7.402, 10.41, 23.527], [5.231, 3.242, 16.984], [10.401, 2.627, 12.12], [9.154, 5.12, 21.567], [9.722, 5.31, 14.753], [2.153, 10.37, 21.57], [5.653, 5.121, 21.568], [5.653, 2.396, 21.764], [3.92, 6.522, 19.859], [5.653, 3.867, 23.151], [7.402, 6.532, 22.051], [10.172, 3.629, 18.939], [2.526, 2.058, 16.871], [7.401, 1.299, 19.96], [2.153, 2.395, 21.762], [0.555, 1.458, 19.955], [3.902, 2.72, 23.577], [3.902, 1.28, 22.052], [5.839, 2.108, 19.072], [7.403, 7.969, 23.578], [2.151, 5.121, 21.568], [2.152, 9.117, 23.152], [0.332, 0.814, 15.445], [8.088, 2.756, 15.924], [0.401, 6.531, 22.05], [5.653, 9.117, 23.153], [0.401, 1.281, 22.051], [2.152, 7.647, 21.76], [3.902, 10.411, 23.528], [5.763, 5.562, 18.013], [2.102, 7.846, 18.324], [2.443, 9.294, 19.737], [4.428, 9.171, 19.176], [7.401, 1.281, 22.053], [3.902, 6.532, 22.05], [5.729, 7.254, 19.204], [3.891, 3.204, 14.508], [8.512, 5.937, 17.583], [3.482, 5.263, 16.093], [6.489, 7.059, 13.167], [5.945, 9.497, 12.937], [9.449, 6.212, 12.27], [8.68, 7.78, 14.349], [0.029, 6.287, 19.8], [4.445, 7.52, 17.327], [0.857, 5.384, 15.35], [8.109, 6.269, 13.624], [7.528, 3.501, 18.703], [8.979, 1.168, 15.648], [3.569, 3.497, 16.306], [1.008, 6.018, 17.018], [1.827, 6.371, 14.15]]}, "structure_after_r2SCAN": {"cell_angstrom": [10.5, 10.5, 29.0], "elements": "O Si Si O O O Si O O O O Si O Si Si O Si Si O O O Si Si O O O O O O O O O Si O O O Si Si O O O Si O O O O Si O Si O Si O O O O Si O O Si Si O O Si Si O O Si O Si O O O Hf O O Hf O O Hf O O O Hf Hf Hf O O Hf O O Hf O O Hf O O O Hf O O O O O O Hf Hf O O O O O O O O O O O Hf Hf O O O O O O Hf Hf O O Hf O O Hf Hf Hf O O O O Hf O Hf Hf Hf O O O O O O O O O Mo Mo O Mo Mo O O", "tags": "1101111001111010111110111011011110010100000000110000011001111100100100001221221122211221221112221111111221112112122212211121221222112222211112211111111111111111", "positions_angstrom": [[1.409, 2.516, 9.897], [1.682, 7.976, 9.54], [0.545, 3.571, 9.021], [7.802, 6.057, 15.503], [0.049, 4.711, 10.118], [7.464, 1.436, 9.208], [4.319, 2.744, 12.954], [4.433, 6.752, 5.434], [5.133, 9.379, 5.93], [6.32, 0.462, 17.786], [4.85, 5.502, 9.655], [10.017, 6.145, 10.676], [9.112, 1.052, 13.6], [8.955, 9.348, 7.071], [5.136, 0.087, 12.246], [5.259, 4.156, 5.49], [2.598, 7.892, 14.046], [5.77, 8.212, 13.818], [1.738, 8.539, 12.82], [5.313, 3.735, 12.158], [7.774, 2.404, 11.88], [8.358, 6.497, 8.324], [2.259, 9.692, 11.824], [7.625, 4.698, 12.882], [2.862, 2.656, 12.203], [4.256, 7.725, 7.871], [8.674, 6.51, 9.88], [2.134, 8.619, 15.388], [6.817, 6.023, 8.248], [5.236, 1.424, 13.103], [8.442, 10.168, 15.742], [4.2, 7.809, 13.799], [6.262, 0.327, 9.453], [9.848, 2.943, 8.047], [9.446, 10.3, 8.285], [3.634, 10.128, 12.487], [4.066, 5.213, 5.868], [1.473, 2.128, 11.498], [5.896, 3.523, 7.9], [5.955, 1.586, 5.975], [10.474, 4.151, 5.757], [6.244, 3.152, 6.354], [1.408, 8.662, 8.108], [2.59, 8.597, 5.867], [10.284, 9.016, 6.145], [8.441, 7.936, 7.644], [6.902, 3.764, 11.773], [9.381, 0.632, 10.897], [6.064, 0.06, 6.588], [7.864, 3.404, 6.168], [1.165, 8.214, 6.574], [2.559, 4.74, 5.42], [1.379, 4.453, 7.924], [7.361, 9.642, 9.79], [1.394, 0.53, 11.698], [1.242, 4.994, 6.372], [0.971, 6.608, 6.403], [2.523, 6.604, 9.448], [9.203, 1.694, 12.14], [8.574, 0.259, 9.563], [5.273, 0.51, 10.69], [6.999, 4.207, 10.225], [9.262, 3.897, 6.832], [3.867, 6.323, 8.661], [2.491, 9.092, 10.357], [5.434, 0.229, 8.088], [4.122, 8.143, 6.273], [0.409, 7.467, 10.371], [6.134, 4.733, 8.962], [9.126, 5.378, 7.474], [7.634, 10.082, 6.431], [3.843, 5.244, 7.467], [2.333, 10.48, 16.137], [6.236, 7.24, 21.69], [6.234, 9.963, 21.496], [9.825, 1.401, 19.168], [9.735, 7.24, 21.688], [7.987, 4.754, 23.451], [7.94, 4.393, 16.88], [8.122, 6.073, 19.88], [9.738, 9.963, 21.496], [0.984, 2.313, 23.501], [9.735, 3.461, 23.078], [9.701, 4.59, 19.482], [5.363, 9.263, 17.281], [4.484, 4.754, 23.451], [9.733, 1.989, 21.688], [3.636, 5.984, 18.017], [4.484, 7.562, 23.503], [7.985, 2.312, 23.506], [0.457, 7.216, 18.234], [10.08, 0.908, 17.321], [10.054, 8.115, 16.737], [9.736, 8.71, 23.08], [0.986, 7.562, 23.502], [0.986, 10.004, 23.453], [1.591, 3.639, 14.957], [2.564, 2.075, 18.922], [6.274, 8.569, 15.303], [3.476, 3.862, 18.206], [7.247, 8.264, 17.865], [0.632, 8.685, 19.473], [2.452, 0.036, 18.096], [0.984, 4.754, 23.451], [2.736, 3.46, 23.077], [8.208, 8.191, 16.096], [4.214, 10.239, 15.94], [4.414, 1.614, 19.659], [7.985, 10.003, 23.453], [5.795, 2.961, 16.946], [10.551, 2.642, 12.119], [9.737, 4.714, 21.493], [9.963, 5.333, 14.659], [2.736, 9.963, 21.496], [6.236, 4.714, 21.495], [6.236, 1.989, 21.69], [4.576, 6.16, 19.772], [6.236, 3.46, 23.078], [7.985, 6.125, 21.977], [11.057, 3.081, 19.048], [2.842, 2.037, 16.793], [7.966, 0.948, 19.864], [2.736, 1.988, 21.688], [1.134, 0.864, 19.912], [4.485, 2.313, 23.504], [4.485, 0.874, 21.979], [6.392, 1.844, 19.019], [7.986, 7.562, 23.505], [2.734, 4.714, 21.494], [2.736, 8.71, 23.078], [0.77, 0.835, 15.052], [8.772, 2.69, 15.788], [0.984, 6.124, 21.977], [6.236, 8.71, 23.08], [0.984, 0.874, 21.978], [2.735, 7.24, 21.686], [4.485, 10.004, 23.454], [6.593, 5.224, 17.949], [2.457, 7.561, 18.245], [2.57, 9.17, 19.552], [4.556, 9.055, 19.103], [7.984, 0.874, 21.979], [4.485, 6.125, 21.977], [6.4, 6.818, 19.109], [4.14, 3.064, 14.542], [9.475, 5.363, 17.644], [4.057, 5.078, 16.102], [6.675, 6.974, 13.226], [6.094, 9.436, 12.795], [9.646, 6.158, 12.245], [8.889, 7.906, 14.034], [0.716, 5.854, 19.741], [5.005, 7.182, 17.375], [1.157, 5.253, 15.166], [8.374, 6.267, 13.655], [8.305, 3.105, 18.603], [9.502, 1.065, 15.468], [4.149, 3.341, 16.37], [1.516, 5.716, 16.858], [2.143, 6.297, 14.034]]}, "run_times": ["melt and quench of 2 cells with the learned potential PET-MAD, 64 runs (160 atoms): 2,015 to 5,347 s each on 4 vCPUs (AMD EPYC, Intel Xeon).", "r²SCAN relaxation, 128 runs (160 atoms): 120 to 696 s each on 16 vCPUs (AMD EPYC, Intel Xeon).", "HSE06 single point, 4 runs (160 atoms): 704 to 788 s each on 16 vCPUs (AMD EPYC, Intel Xeon)."]}